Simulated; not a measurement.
{"formula": "Cs4UO2(PO4)2", "space_group": "P4_2/nmc", "property": "relaxed structure and formation energy", "method": {"name": "r²SCAN", "program": "dft", "known_error": "On compounds of Pa to Cm in our tests, with or without rVV10, it missed over 50 measured formation enthalpies by 0.07 to 0.08 eV per atom and 147 volumes by 2.2% on average. Its competing phases and elements may have used any of our builds. Put on one zero, their energies agreed within 0.13 meV per atom in nine of ten, but about one magnetic run in fifty ended in another state."}, "notes": ["A learned potential took the relaxation's first steps, and DFT finished it. No distortion of lower symmetry was looked for, except any that an order of spins or orbitals brings, so the crystal may be unstable against one.", "The values with spin–orbit coupling rest on a further run, with no atom moved. All the others leave it out. With Pa to Cm we haven't tested the coupling's effect on the formation energy against measurement, and it can differ much between functionals and between programs.", "The hull is built from a list of measured and predicted phases of these elements, in the same method. Most of those were relaxed by a learned potential and then loosely by DFT, which in a few left the potential's cell as it was.", "In our tests the cohesive energies of Th to Cm missed by up to 1 eV per atom.", "A label such as O1 counts that element's sites, in the structure's order.", "The formation energy is relative to bcc Cs, α-U, black P (measured enthalpies usually start from red P or else from white P, which lies higher) and O₂ molecules.", "Our list of phases has no other structure of this formula, so none was compared.", "Uranium has no stable isotope, so this crystal is radioactive.", "Where empty 5f levels set the gap, that in r²SCAN can be far narrower than a hybrid functional's, and we haven't tested it against measurement.", "With spin–orbit coupling a gap in r²SCAN is usually too narrow, so it needn't be nearer the real one than the gap without."], "values": {"formation_energy_eV_per_atom": -2.673, "energy_above_hull_meV_per_atom": 0, "cohesive_energy_eV_per_atom": 5.22, "band_gap_eV": 1.98, "gap_is_direct": true, "least_direct_gap_eV": 1.98, "density_g_per_cm3": 4.96, "volume_Å3_per_atom": 19.54, "magnetic_order": "none", "formation_energy_with_spin_orbit_eV_per_atom": -2.681, "band_gap_with_spin_orbit_eV": 1.87, "least_direct_gap_with_spin_orbit_eV": 1.87, "dimensions_of_bonding": 3, "is_polar": false, "nearest_neighbours_Å": {"P–O": 1.52, "U–O": 1.82, "Cs–O": 2.94}, "neighbours": {"Cs": "7 O at 2.94 to 3.28 Å [2 more O at 3.99 Å]", "U": "6 O (2 at 1.82 and 4 at 2.30 Å, the nearest two 180° apart) [UO₆ octahedron, uneven bonds]", "P": "4 O (2 at 1.52 and 2 at 1.59 Å)", "O1": "1 U at 1.82 Å and 2 Cs at 3.09 Å", "O2": "1 P at 1.52 Å and 4 Cs (2 at 2.94 and 2 at 3.28 Å)", "O3": "1 P at 1.59 Å, 1 U at 2.30 Å and 2 Cs at 3.14 Å"}, "shortest_distances_of_other_pairs_Å": {"Cs–Cs": 3.51}, "lowest_mixture_of_other_formulas": [{"formula": "Cs4P2O7", "space_group": "P6_3/mmc", "share_of_atoms": 0.459, "formation_energy_eV_per_atom": -2.413, "structure_is_by_analogy": true}, {"formula": "Cs3U2O6(PO4)", "space_group": "C2/c", "share_of_atoms": 0.377, "formation_energy_eV_per_atom": -2.903, "structure_is_from": "the Materials Project"}, {"formula": "Cs2UO2(P2O7)", "space_group": "Pmmn", "share_of_atoms": 0.165, "formation_energy_eV_per_atom": -2.758, "structure_is_from": "the Materials Project"}], "energy_above_that_mixture_meV_per_atom": -19}, "structure": {"origin_choice": 2, "cell": {"a": 7.114, "c": 13.129}, "sites": [["Cs", "8g", 0.25, 0.0034, 0.5794], ["U", "2a", 0.75, 0.25, 0.75], ["P", "4d", 0.25, 0.25, 0.3276], ["O", "4c", 0.75, 0.25, 0.6116], ["O", "8g", 0.25, 0.0724, 0.8918], ["O", "8g", 0.25, 0.0738, 0.2536]], "relaxed_in": "r²SCAN", "before_relaxation": {"source": "a guess, made by putting other elements into another crystal's structure, and relaxing or resizing it with learned potentials", "space_group": "P4_2/nmc", "origin_choice": 2, "cell": {"a": 7.091, "c": 13.202}, "sites": [["Cs", "8g", 0.25, 0.003, 0.5796], ["U", "2a", 0.75, 0.25, 0.75], ["P", "4d", 0.25, 0.25, 0.3262], ["O", "4c", 0.75, 0.25, 0.6113], ["O", "8g", 0.25, 0.0725, 0.8899], ["O", "8g", 0.25, 0.0736, 0.2525]]}}, "notes_on_the_results": {"notes": ["Through its 6 O, U shares corners with 4 P. Through its 4 O, P shares corners with 2 U. That count leaves out Cs.", "The relaxed crystal is itself among the listed phases, one built by analogy with a form of K₄UP₂O₁₀.", "No moments survive from a start with parallel spins.", "The band gap is direct, at A."]}, "run_times": {"relaxation_and_ground_state": ["The learned potential PET-OMat, first guess at the structure, which DFT may not use (34 atoms): 15 s on 4 vCPUs (AMD EPYC).", "r²SCAN single point, 2 runs (34 atoms): 16 s (8 k-points) and 44 s (16 k-points, spin-polarised) on 4 vCPUs (Intel Xeon).", "r²SCAN single point (34 atoms, 64 k-points): 23 s on 16 vCPUs (Intel Xeon).", "r²SCAN relaxation (34 atoms, 16 k-points, 7 steps): 79 s on 16 vCPUs (Intel Xeon).", "r²SCAN single point with band energies (34 atoms, 16 k-points, bands at 22 k-points): 21 s on 16 vCPUs (Intel Xeon).", "r²SCAN single point with band energies (34 atoms, 16 k-points, bands at 6 k-points): 28 s on 4 vCPUs (Intel Xeon).", "r²SCAN+SOC single point with band energies, 2 runs (34 atoms, 8 k-points): 31 s (bands at 8 k-points) and 46 s (with a search for the band edges over many further k-points) on 16 vCPUs (Intel Xeon).", "Together these used 60 vCPU-minutes."]}}